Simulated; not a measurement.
{"step": "Ru(Me-amd)2(CO)2* → Ru(CH3NC(CH3)NCH2)(Me-amd)(CO)2* + H*", "covered_by": "O*, 12 in the cell, or 7.5 a nm²", "abbreviations": {"Me-amd": "N,N'-dimethylacetamidinate, C4H9N2"}, "face": "Ru(0001)", "about": "Part of a network of reactions for the thermal atomic layer deposition of Ru on itself. The slab was cut from the crystal at rev-vdW-DF2's lattice (a = 2.711, c = 4.276 Å), and is 6.4 Å thick, with its lowest 50% of atoms held. In rev-vdW-DF2's tests of this slab with Cl, CO and an adatom, a finer k-mesh than the energies' moved an energy of adsorption by up to 0.01 eV (0.5%), a wider cell (where the site was the same) by 0.01 eV (0.6%), and more held layers by 0.07 eV (3.3%), where the percentages are of those energies' mean size.", "method": "Plane-wave PAW DFT in our DFT code. rev-vdW-DF2 made the structures and vibrations, from starts that learned potentials proposed, and r²SCAN+rVV10, optB88-vdW and RPBE are single points on those structures. optB88-vdW is close kin to rev-vdW-DF2, so their agreement shows little. RPBE has no dispersion, so it binds large fragments too weakly, to the slab and to each other. A star marks what is adsorbed. Energies are electronic, with no zero-point energy unless they say so. PET-MAD ran with D3 dispersion. The slab is Ru100, with its lowest 50 atoms held, in a cell of 1.59 nm² by 27.5 Å, with a dipole correction. Its k-mesh is 2×2 shifted for structures and 3×3 shifted for energies, which are extrapolated from a Gaussian smearing of 0.2 eV. Each energy had a search for lower electronic states. rev-vdW-DF2's also tested for a magnet, and the other methods have spin only where it found one. In a bond or a structure the slab's atoms are marked (s) and the layer's (l), and z is from the slab's highest atom under the layer alone. Atoms count as bonded within 1.22 times the sum of their covalent radii plus 0.1 Å, and hollows of different stacking aren't told apart. Wavenumbers are with the slab held still, so by the reduced mass the stretch of a bond to one of its atoms is too low, by up to about half where that atom is much the lighter. The layer is held still too, so the stretch of a heavy atom's bond to one of its light atoms can be several times too low. The layer's copies are spectators, and whatever the equation names is added to them. Every structure has that same count, which stay whole on the slab but are arranged anew, and its energy is taken against the layer alone, as its own search arranged it, which needn't be the lowest way. What is added can squeeze the spectators into the rest of a small cell, which can cost more than on a wide face at this coverage. Only a metal atom that is added, bare or in a complex, may bond to spectators, and not if one of its ligands is their like. Any other bond to one counts as another species, and so as another step. Whether such a layer would form, or last at a process's temperature, isn't tested here. Each reactant and product is at its lowest found, in a cell of its own with the whole layer. But Ru(Me-amd)2(CO)2* was sought by landing the free molecule, so a lower form may lie behind a barrier. A path may pass through such a form, and the values still count from the given one.", "the_layer_alone_in_rev-vdW-DF2": {"copies_by_their_bonds": {"O to 3 Ru": 12}}, "search": "The learned potential PET-MAD began 18 scans and 40 guesses with the bonds half made, tried tops in 112 further arrangements of the spectators, and refined the lowest. A further search put DFT's top on the clean face among the spectators. Another search began from a low pose of Ru(Me-amd)2(CO)2* that DFT had relaxed. DFT tried only the lowest few paths, and a lower one may exist. Moves between sites, of the spectators too, are taken to be faster than the step.", "known_errors": ["Against 15 barriers of small molecules on Ru, Rh, Ir and NiAl, derived from measurements (three are those of functionals that match molecular beams, one of them RPBE), the mean absolute error was 0.41 eV (46% of the mean size) in rev-vdW-DF2, 0.50 (55%) in r²SCAN+rVV10, 0.35 (39%) in optB88-vdW and 0.16 (18%) in RPBE. On average rev-vdW-DF2 put the 7 from the gas 0.56 eV (77%) too low, the 5 splittings on the surface 0.29 eV (31%) too low and the 3 recombinations 0.28 eV (22%) too high. In rev-vdW-DF2, 29 differences between them of over 0.2 eV (0.87 on average) were 58% off, and 86% had the right sign. So rev-vdW-DF2 missed our pass mark (0.2 eV and 25%, with differences under 50% off and 85% right in sign). RPBE met it. Trends between faces are barely tested. No measured case had a halogen, a precursor or a large ligand, or was on Mo or a silicide.", "In all 26 whole reactions that were checked against tabulated enthalpies (of metal halides, carbonyls and RuO₄), all four methods put the way from the gaseous precursor to the film too far uphill, by a mean 1.6 to 1.9 eV a molecule (47% to 57% of the mean size). Their spread doesn't show this error, and how it's shared among the steps is unknown.", "That check is of clean faces. Among spectators only two values were checked, water's binding among O on Ru and CO's barrier to burning among O on Rh (with 0.44 of a layer, against the measured 0.5), and the mean absolute error was 0.18 eV (20% of the mean size) in rev-vdW-DF2, 0.33 (37%) in r²SCAN+rVV10, 0.18 (21%) in optB88-vdW and 0.27 (30%) in RPBE. These are too few for a pass.", "A lower arrangement may exist. A fragment that is no step's reactant has seldom had such a start.", "Of 161 random states and tops on covered faces, a search twice as long from another seed found one lower by over 0.1 eV for 29 (18%), by 1.12 eV at most, and only a higher one for 25. It found one for 1 of the 2 that had none.", "In 14 random cases with no spin in the narrower cells, VASP's r²SCAN+rVV10 gave the saddles' heights over their two ends within 0.008 eV of this program's on average (1.0% of their mean size), and 0.04 eV at worst."], "outcome": "The top is a saddle that was converged on DFT's forces, with a negative curvature along its mode. DFT relaxations from its two sides gave the structures before and after it. Those could stop at 0.05 eV/Å, so either may be a shelf and no true minimum.", "top_above_the_reactants_eV": {"covered": {"rev-vdW-DF2": 0.45, "r²SCAN+rVV10": 0.51, "optB88-vdW": 0.55, "RPBE": 0.53, "range": "0.10 eV, 20% of their mean size (0.10 eV without RPBE)"}, "clean": {"rev-vdW-DF2": 0.41, "r²SCAN+rVV10": 0.45, "optB88-vdW": 0.49, "RPBE": 0.46}}, "top_above_the_free_molecule_eV": {"covered": {"rev-vdW-DF2": -3.05, "r²SCAN+rVV10": -3.8, "optB88-vdW": -2.91, "RPBE": 1.42, "range": "5.22 eV, 187% of their mean size (0.89 eV without RPBE)", "signs": "differ, but only by RPBE's"}, "clean": {"rev-vdW-DF2": -4.31, "r²SCAN+rVV10": -5.08, "optB88-vdW": -4.12, "RPBE": -0.32}}, "rise_of_the_top_from_the_clean_face_eV": {"rev-vdW-DF2": 1.26, "r²SCAN+rVV10": 1.28, "optB88-vdW": 1.21, "RPBE": 1.75, "range": "0.54 eV, 39% of their mean size (0.07 eV without RPBE)", "signs": "agree"}, "entrance": "PET-MAD pressed the molecule through the layer onto the slab and lifted it off in several ways, and DFT relaxed only the highest point of the lowest one or two, with the height of its centre held and springs that keep its bonds from stretching far, which can raise it. A point whose layer then moved by over 0.8 Å is passed over, so the easiest way in may be lower. It lay 2.1 Å from the slab, and at -0.91 eV against the free molecule in rev-vdW-DF2. So no clear barrier over the gas was seen, but the potential may hide one further in.", "rates": {"about": "By transition-state theory, at kT/h over the highest in free energy of the top and the two sides, with no tunnelling, diffusion or count of equivalent paths. Where two fragments meet, a constant is per site, and is to be multiplied by both coverages. The adsorbate's atoms vibrate harmonically on a rigid slab, with imaginary modes and those under 50 cm⁻¹ raised to that, which understates the entropy of what is loosely bound. They leave out the layer's own vibrations and the entropy of its arrangements. The products apart have no energy here, so no rise to them is counted.", "°C": [200, 300, 400], "forward": {"rev-vdW-DF2_zero_point_change_to_the_top_eV": -0.13, "rev-vdW-DF2_prefactor_over_the_top_at_300_°C_per_s": "4.3e+12", "log10_rate_constant_per_s": {"rev-vdW-DF2": [9.2, 9.9, 10.3], "r²SCAN+rVV10": [8.6, 9.4, 9.9], "optB88-vdW": [8.2, 9.0, 9.6], "RPBE": [8.4, 9.2, 9.7], "range": [1.0, 0.9, 0.7], "range_without_RPBE": [1.0, 0.9, 0.7]}}, "from_the_gas": {"about": "Of an ideal gas that is trapped at every collision, and then either leaves or takes this step, on 15 sites a nm². It assumes a free way to where the path begins, which may be a ready hole in the layer, so the real chance may be orders of magnitude lower.", "collisions_per_site_and_s_at_10_Pa": [4500.0, 4100.0, 3700.0], "log10_chance_per_collision_if_the_way_in_is_free": {"rev-vdW-DF2": [0.0, 0.0, 0.0], "r²SCAN+rVV10": [0.0, 0.0, 0.0], "optB88-vdW": [0.0, 0.0, 0.0], "RPBE": [-28.1, -25.5, -23.6], "range": [28.1, 25.5, 23.6], "range_without_RPBE": [0.0, 0.0, 0.0]}}}, "in_rev-vdW-DF2": {"apart": {"Ru(Me-amd)2(CO)2*": "Ru to 2 Ru; N to 1 Ru (×3); H to 1 Ru; N to 2 Ru; C to 1 Ru"}, "along_the_path": {"before": {"eV_against_the_top_on_the_structures_mesh": -0.45, "parting_C17–H18_Å": 1.13, "bonded": "Ru to 2 Ru; N to 1 Ru (×3); H to 1 Ru; N to 2 Ru; C to 1 Ru"}, "top": {"eV_against_the_top_on_the_structures_mesh": 0.0, "parting_C17–H18_Å": 1.52, "bonded": "Ru to 2 Ru; N to 1 Ru (×3); C to 1 Ru (×2); H to 1 Ru; N to 2 Ru"}, "after": {"eV_against_the_top_on_the_structures_mesh": -0.56, "parting_C17–H18_Å": 2.42, "bonded": "Ru to 2 Ru; N to 1 Ru (×3); C to 1 Ru (×2); H to 3 Ru; N to 2 Ru"}}, "at_the_top": {"bonds_to_the_slab_Å": {"Ru1–Ru(s)": [2.76, 2.82], "N6–Ru(s)": [2.14], "N12–Ru(s)": [2.19], "C17–Ru(s)": [2.24], "H18–Ru(s)": [1.65], "N21–Ru(s)": [2.11, 2.17], "N27–Ru(s)": [2.19], "C34–Ru(s)": [2.11]}, "own_bonds_Å": {"C2–N6": 1.47, "N6–C7": 1.32, "C7–C8": 1.5, "Ru1–N12": 2.18, "C7–N12": 1.4, "N12–C13": 1.49, "C17–N21": 1.46, "Ru1–C22": 2.16, "N21–C22": 1.42, "C22–C23": 1.5, "Ru1–N27": 2.19, "C22–N27": 1.38, "N27–C28": 1.47, "Ru1–C32": 1.86, "C32–O33": 1.17, "Ru1–C34": 2.0, "C34–O35": 1.18}, "bader_charge_e": -0.51, "bader_charges_e": {"Ru1": 0.73, "C2": 0.3, "N6": -1.09, "C7": 0.94, "C8": 0.01, "N12": -1.01, "C13": 0.29, "C17": 0.18, "N21": -0.99, "C22": 0.68, "C23": 0.03, "N27": -1.01, "C28": 0.3, "C32": 0.87, "O33": -1.12, "C34": 0.75, "O35": -1.08}, "work_function_eV": {"the_layer_alone": 6.06, "with_it": 4.76}, "wavenumbers_cm-1": "880i 59 69 87 99 109 114 132 137 145 152 161 173 190 224 227 232 237 244 257 270 280 295 309 318 339 365 369 385 398 402 425 436 447 460 475 489 493 512 525 536 538 548 556 602 644 787 792 857 923 933 991 998 1004 1006 1067 1079 1081 1083 1090 1097 1114 1115 1172 1202 1220 1257 1323 1349 1356 1366 1397 1403 1404 1409 1417 1422 1428 1434 1441 1443 1452 1460 1464 1504 1773 1923 1925 2923 2939 2948 2951 2957 2965 2991 3015 3016 3017 3018 3029 3033 3066 3077 3080 3106", "to_the_nearest_spectators_Å": ["H30–O(l) 2.19", "H16–O(l) 2.31", "H31–O(l) 2.37"], "structure_Å": "Ru1 0.00 0.00 2.32; C2 -3.59 2.60 2.80; H3 -4.43 2.11 2.30; H4 -3.54 2.22 3.83; H5 -3.82 3.68 2.82; N6 -2.35 2.34 2.05; C7 -1.22 2.57 2.68; C8 -1.18 3.32 3.98; H9 -0.70 2.74 4.79; H10 -0.57 4.23 3.83; H11 -2.17 3.64 4.31; N12 0.00 2.17 2.12; C13 1.19 2.74 2.82; H14 2.10 2.34 2.36; H15 1.21 2.45 3.88; H16 1.21 3.84 2.74; C17 -3.42 -0.66 2.02; H18 -4.43 0.26 1.36; H19 -3.21 0.15 2.74; H20 -4.11 -1.40 2.43; N21 -2.16 -1.26 1.58; C22 -1.27 -1.73 2.58; C23 -1.87 -2.23 3.86; H24 -2.36 -3.19 3.65; H25 -1.12 -2.38 4.64; H26 -2.62 -1.53 4.25; N27 -0.06 -2.17 2.08; C28 0.79 -2.96 3.00; H29 0.77 -2.55 4.02; H30 1.82 -2.92 2.64; H31 0.45 -4.00 3.00; C32 0.16 0.10 4.17; O33 0.28 0.16 5.33; C34 1.98 -0.14 2.05; O35 2.90 -0.18 2.79; Ru(s) -1.25 -0.28 -0.13; Ru(s) 1.58 -0.20 -0.01; Ru(s) -2.53 2.12 -0.08; Ru(s) 0.17 2.11 -0.06; Ru(s) -3.88 -0.22 -0.12; Ru(s) -2.51 -2.53 -0.07; Ru(s) 0.19 -2.50 -0.07; O(l) 2.83 -4.16 1.15; O(l) 0.15 5.20 1.20; O(l) 0.19 -5.70 1.37"}}, "notes": ["In RPBE the reactant lies above the free molecule at this structure, so barriers and rates from that state mean little there."], "run_times": ["a search for a fragment's layers with the learned potential PET-MAD (137 atoms): 3,325 s on 16 vCPUs (AMD EPYC).", "anneals by molecular dynamics, and relaxations with a learned potential, and not DFT (112 atoms): 113 s on one shared H100.", "relaxations with a learned potential, and not DFT (112 atoms): 1 s on one shared H100.", "rev-vdW-DF2 relaxation of a slab in our DFT code, 4 runs (112 atoms): 83 to 99 s each on 16 vCPUs (AMD EPYC).", "rev-vdW-DF2 single point on a slab in our DFT code, with a search for lower electronic states, 3 runs (112 atoms): 66 to 700 s each on 16 vCPUs (AMD EPYC).", "a search for a fragment's poses with the learned potential PET-MAD (135 atoms): 962 s on 16 vCPUs (AMD EPYC).", "a search for a step's saddles with the learned potential PET-MAD, 4 runs (135 to 147 atoms): 591 to 2,488 s each on 16 vCPUs (AMD EPYC, Intel Xeon).", "a search for a fragment's poses among spectators with the learned potential PET-MAD (147 atoms): 2,146 s on 16 vCPUs (Intel Xeon).", "rev-vdW-DF2 search for a saddle and its ends in our DFT code, with the learned potential PET-MAD choosing the steps, 2 runs (147 atoms): 2,299 to 2,566 s each on 16 vCPUs (AMD EPYC, Intel Xeon).", "r²SCAN+rVV10 single point on a slab in our DFT code, with a search for lower electronic states, 2 runs (112 to 147 atoms): 411 to 541 s each on 16 vCPUs (AMD EPYC).", "optB88-vdW single point on a slab in our DFT code, with a search for lower electronic states, 2 runs (112 to 147 atoms): 93 to 185 s each on 16 vCPUs (AMD EPYC).", "RPBE single point on a slab in our DFT code, with a search for lower electronic states, 2 runs (112 to 147 atoms): 111 to 160 s each on 16 vCPUs (AMD EPYC, Intel Xeon).", "a run of our DFT code that needed more memory (147 atoms): 1,300 s on 16 vCPUs (AMD EPYC).", "rev-vdW-DF2 single point on a slab in our DFT code, with a search for lower electronic states (147 atoms): 605 s on 32 vCPUs (AMD EPYC).", "rev-vdW-DF2 force constants of an adsorbate by finite differences in our DFT code, 6 runs (147 atoms): 1,542 to 4,153 s each on 16 vCPUs (AMD EPYC, Intel Xeon)."]}